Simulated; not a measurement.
{"formula": "CsTlSiF6", "space_group": "P312", "property": "band gap", "method": {"name": "HSE06, without phonons or spin–orbit coupling, but for the values that name the coupling", "program": "dft", "known_error": "In our tests on ten halides of Tl or Pb, HSE06 without spin–orbit coupling missed the measured gap by 0.3 eV on average, either way."}, "notes": ["The change that spin–orbit coupling makes to the gap is from HSE06 made self-consistent with it.", "In our tests on five halides of Tl or Pb, HSE06's gap with the coupling was 0.4 to 1.0 eV narrower than the measured one."], "structure": {"cell": {"a": 6.299, "c": 5.408}, "sites": [["Cs", "1a", 0, 0, 0], ["Tl", "1d", "1/3", "2/3", 0.5], ["Si", "1f", "2/3", "1/3", 0.5], ["F", "6l", 0.4452, 0.1134, 0.6812]], "relaxed_in": "r²SCAN", "starting_structure": "a calculated one from the Alexandria database"}, "values": {"band_gap_eV": 5.71, "gap_type": "indirect", "valence_top_at": "H", "conduction_bottom_at": "A", "least_direct_gap_eV": 6.01, "least_direct_gap_at": "H", "band_gap_with_spin_orbit_eV": 5.54, "least_direct_gap_with_spin_orbit_eV": 5.78}, "ground_state": {"method": "r²SCAN", "program": "dft", "energy_above_hull_meV_per_atom": 65, "band_gap_eV": 4.98, "band_gap_with_spin_orbit_eV": 4.78, "magnetic_order": "none"}, "run_times": {"this_property": ["HSE06 single point with band energies, 2 runs (9 atoms): 14 s (3×3×3 k-mesh, bands at 2 k-points) and 19 s (36 k-points, bands at 3 k-points) on 16 vCPUs (Intel Xeon).", "HSE06+SOC single point with band energies (9 atoms, 3×3×3 k-mesh, bands at 2 k-points): 2.4 min on 16 vCPUs (Intel Xeon).", "Together these used 47 vCPU-minutes."]}}